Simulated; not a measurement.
{"material": "amorphous Ge₃₁Sb₁₆As₁₁Se₄₂", "family": "infrared chalcogenide glasses", "design": {"base": "Se", "second": "Ge", "second_percent": 31, "third": "Sb", "third_percent": 16, "fourth": "As", "fourth_percent": 11}, "nominal_atomic_percent": {"As": 11.0, "Ge": 31.0, "Sb": 16.0, "Se": 42.0}, "method": "One cell of this glass, which learned potentials quenched from the melt and DFT then relaxed. One cell's values scatter about the glass's. The melts were cooled under a load, which was chosen to bring six trial glasses near their measured densities. So fast a quench leaves more disorder than a real glass has, and the composition may really crystallise or unmix. VASP then calculated the cells in r²SCAN+rVV10 at one k-point, without spin. A cell counts as relaxed if no force is over 0.15 eV/Å. A learned potential proposes how the ions follow a strain or a field, and directions in which it slides are pinned. That can leave one cell's modulus a fifth too high. The moduli are Voigt's averages, an upper bound. Neighbours are counted within 0.4 Å of the sum of their covalent radii but not across four-membered rings, and their means are over the atoms. The mean bond length averages each kind of bond's median. The formation energy is from the elements' crystals and molecules, whose runs had their own cutoff and k-meshes, with no correction. The electrons' responses are plain r²SCAN's. The spectrum is of independent electrons on a finer mesh, with the empty bands raised by HSE06's shift. Tauc's line is fitted where α is 100,000 to 400,000 per cm. The index is at 1550 nm, from that spectrum alone. The index leaves out the defects' absorption, below the Tauc gap or under 0.25 eV in r²SCAN. A nearly gapless cell's index can be a fifth from the others'.", "check_against_measurements": {"summary": "Against measurements on chalcogenide films and glasses, this method's mean error, and its root-mean-square error in a change, were: density 3% low and 4% (32 cases, and 1 with no value); Young's modulus 14% low and 20% (32 cases); index 7% high and 11% (18 cases); dielectric constant κ 4% high and 24% (8 cases, and 2 with no value); Tauc gap 22% low and 29% (27 cases). Over amorphous materials of all sorts, they were 1% high and 2% for 50 bond lengths, and 1% high and 13% for 53 coordination numbers. Between like materials the Tauc gap did no better than predicting no change. There were too few cases to judge dielectric constant κ. No formation energy or thermal conductivity was compared.", "properties": {"density": {"bar": "met", "least_change_taken_as_resolved": "10%"}, "Young's modulus": {"bar": "missed, with an error in a change of 20%, against a bar of 13% and 44% for predicting no change", "least_change_taken_as_resolved": "22%"}, "refractive index": {"bar": "missed, with an error in a change of 11%, against a bar of 3.5% and 22% for predicting no change", "least_change_taken_as_resolved": "13%"}, "mean bond length": {"bar": "missed, with an error in a change of 2.7% among films, against a bar of 2% and 22% for predicting no change", "least_change_taken_as_resolved": "4%"}, "mean coordination number": {"bar": "missed, with an error in a change of 13% (15% among films), against a bar of 10% and 69% for predicting no change", "least_change_taken_as_resolved": "17%"}}, "failed": {"Tauc gap, between like materials": "an error in a change of 29%, against a bar of 9% and 24% for predicting no change"}}, "atoms_in_the_cell": {"As": 11, "Ge": 32, "Sb": 17, "Se": 43}, "density_g_per_cm3": 5.003, "youngs_modulus_gpa": 24.347, "mean_coordination": 3.029, "mean_bond_length_angstrom": 2.546, "formation_energy_ev_per_atom": -0.077, "refractive_index": 4.266, "bulk_modulus_gpa": 20.042, "shear_modulus_gpa": 9.382, "hse06_gap_between_levels_at_gamma_ev": 0.59, "failures": ["It gave no response to a field. The electrons didn't reach self-consistency."], "structure_from_the_learned_potential": {"cubic_cell_side_angstrom": 14.22, "positions_angstrom": {"As": [[1.4, 0.002, 12.753], [5.641, 2.024, 6.429], [4.698, 8.4, 11.127], [12.871, 1.392, 10.606], [13.608, 0.468, 3.218], [0.171, 2.898, 9.327], [11.343, 3.201, 11.442], [7.106, 8.489, 10.493], [1.949, 2.185, 6.001], [4.661, 4.166, 13.429], [10.495, 10.288, 10.997]], "Ge": [[1.451, 12.172, 11.26], [11.851, 12.739, 3.123], [1.101, 3.635, 11.47], [13.823, 1.514, 5.434], [1.746, 12.28, 4.069], [1.021, 4.506, 5.615], [12.668, 10.711, 4.451], [9.107, 2.595, 1.222], [8.022, 1.039, 8.692], [12.695, 2.441, 2.172], [5.395, 1.498, 0.772], [0.361, 4.016, 1.875], [10.522, 8.326, 5.975], [13.258, 3.476, 12.956], [11.432, 9.556, 8.721], [3.416, 2.796, 11.826], [5.446, 5.574, 4.94], [11.553, 1.108, 8.608], [3.744, 6.231, 12.376], [12.63, 6.509, 11.322], [7.441, 13.445, 2.436], [10.628, 10.851, 6.009], [8.547, 7.982, 4.475], [8.987, 13.033, 0.517], [4.594, 1.248, 8.526], [1.776, 0.557, 2.357], [12.398, 4.448, 9.557], [6.824, 4.051, 7.219], [6.959, 6.051, 1.605], [13.21, 6.252, 7.826], [6.887, 3.733, 12.271], [10.368, 8.582, 12.767]], "Sb": [[7.108, 8.438, 7.743], [3.853, 1.583, 4.177], [12.142, 12.329, 11.819], [13.652, 10.795, 13.824], [12.799, 6.889, 3.418], [2.867, 9.47, 9.302], [7.957, 11.149, 10.63], [3.026, 8.637, 5.119], [6.743, 11.301, 3.922], [4.48, 9.512, 13.644], [8.777, 9.295, 0.661], [6.392, 12.425, 6.61], [1.374, 5.988, 3.398], [9.581, 1.016, 13.327], [2.262, 0.066, 7.88], [8.477, 3.641, 9.446], [7.909, 0.646, 6.053]], "Se": [[1.621, 10.091, 12.401], [7.736, 4.874, 5.108], [1.967, 2.607, 0.873], [12.655, 8.359, 13.399], [3.375, 12.007, 9.804], [12.935, 7.853, 5.881], [1.658, 5.944, 11.205], [1.383, 5.788, 7.585], [8.267, 10.862, 7.716], [3.426, 13.253, 5.764], [4.51, 9.645, 7.277], [9.198, 10.434, 3.906], [4.342, 3.325, 9.662], [9.218, 6.93, 2.322], [6.923, 1.297, 12.938], [6.177, 14.12, 9.704], [9.902, 7.579, 8.205], [7.275, 1.742, 2.606], [13.472, 5.322, 0.213], [10.724, 3.303, 7.885], [13.785, 12.069, 9.8], [10.669, 3.516, 2.775], [10.098, 14.056, 3.767], [8.343, 4.564, 14.203], [13.438, 9.299, 2.632], [3.708, 0.472, 12.244], [0.362, 11.263, 5.802], [4.999, 5.65, 7.303], [4.152, 4.227, 3.48], [5.237, 7.766, 4.033], [12.706, 14.184, 6.865], [3.25, 10.445, 3.353], [3.12, 7.473, 0.138], [10.151, 6.552, 11.583], [12.668, 1.452, 14.212], [11.081, 11.863, 0.91], [12.935, 3.743, 5.524], [5.232, 13.359, 1.362], [13.356, 8.132, 9.513], [6.778, 7.859, 13.951], [7.712, 11.411, 13.415], [1.614, 13.026, 0.596], [9.842, 13.911, 9.475]]}}, "structure_relaxed_by_dft": {"cubic_cell_side_angstrom": 14.193, "positions_angstrom": {"As": [[1.391, 14.11, 12.76], [5.704, 1.955, 6.383], [4.646, 8.306, 11.005], [12.908, 1.241, 10.592], [13.719, 0.602, 3.536], [0.243, 2.794, 9.385], [11.411, 3.065, 11.45], [7.048, 8.347, 10.383], [2.076, 2.409, 6.415], [4.791, 3.803, 13.613], [10.366, 10.262, 10.921]], "Ge": [[1.384, 12.014, 11.325], [12.205, 12.535, 2.754], [1.19, 3.445, 11.566], [13.97, 1.82, 5.648], [1.791, 12.302, 4.031], [1.173, 4.747, 5.461], [12.88, 10.589, 4.423], [9.219, 2.895, 1.202], [8.031, 0.842, 8.491], [12.796, 2.53, 2.398], [5.768, 1.742, 0.639], [0.408, 4.132, 1.874], [10.36, 8.449, 5.849], [13.286, 3.33, 13.006], [11.353, 9.585, 8.616], [3.518, 2.575, 11.893], [5.401, 5.606, 5.028], [11.561, 1.023, 8.604], [3.874, 6.027, 12.273], [12.574, 6.575, 11.224], [6.958, 13.544, 2.897], [10.287, 10.996, 5.914], [8.367, 8.052, 4.37], [9.132, 13.308, 1.501], [4.589, 1.126, 8.468], [1.76, 0.633, 2.437], [12.471, 4.422, 9.587], [6.845, 3.991, 7.225], [6.965, 5.843, 1.475], [13.171, 6.312, 7.677], [6.986, 3.654, 12.243], [10.245, 8.564, 12.696]], "Sb": [[7.142, 8.368, 7.62], [3.7, 1.68, 4.361], [11.938, 12.252, 11.781], [13.422, 10.747, 13.869], [12.798, 7.17, 3.145], [2.755, 9.379, 9.385], [7.756, 10.983, 10.693], [2.901, 8.686, 5.104], [6.394, 11.027, 3.766], [4.56, 9.29, 13.565], [8.496, 9.358, 0.44], [6.187, 12.215, 6.469], [1.311, 6.243, 3.18], [9.847, 0.942, 13.712], [2.249, 14.176, 7.78], [8.454, 3.444, 9.388], [7.796, 0.425, 5.78]], "Se": [[1.438, 9.954, 12.463], [7.741, 4.944, 5.203], [2.059, 2.671, 0.987], [12.485, 8.305, 13.496], [3.384, 11.833, 9.999], [12.782, 8.139, 5.661], [1.628, 5.77, 11.309], [1.394, 6.139, 7.454], [8.261, 10.81, 7.481], [3.513, 13.252, 5.667], [4.35, 9.504, 7.259], [9.025, 10.469, 3.782], [4.413, 3.167, 9.724], [9.07, 6.951, 2.277], [7.231, 1.207, 12.934], [6.191, 13.953, 9.6], [9.85, 7.55, 8.079], [7.186, 2.596, 2.424], [13.389, 5.276, 0.148], [10.763, 3.256, 7.941], [13.691, 12.065, 9.827], [10.714, 3.571, 2.943], [10.358, 13.886, 3.512], [8.589, 4.749, 13.953], [14.02, 9.411, 2.574], [3.723, 0.23, 12.23], [0.587, 11.21, 5.834], [4.935, 5.472, 7.384], [4.106, 4.31, 3.564], [5.214, 7.794, 4.11], [12.596, 0.108, 6.701], [3.361, 10.536, 3.293], [3.05, 7.324, 0.0], [10.074, 6.607, 11.359], [12.715, 1.431, 0.248], [10.827, 11.529, 0.858], [12.988, 4.026, 5.549], [5.012, 13.796, 1.485], [13.265, 8.198, 9.454], [6.689, 7.634, 13.711], [7.311, 11.306, 13.217], [1.424, 12.997, 0.687], [9.855, 13.753, 9.388]]}}, "run_times": ["melt and quench on a learned NEP in LAMMPS, and an anneal on PET-MAD-S 1.6, 6 runs (97 to 103 atoms): 736 to 788 s each on 4 vCPUs (Intel Xeon).", "r²SCAN+rVV10 relaxation in VASP, 6 runs (97 to 103 atoms): 509 to 2,300 s each on 16 vCPUs (AMD EPYC, Intel Xeon).", "r²SCAN response to a field in VASP, 3 runs (97 to 103 atoms): 1,196 to 4,257 s each on 16 vCPUs (AMD EPYC, Intel Xeon).", "r²SCAN+rVV10 force constants in VASP, 2 runs (97 to 103 atoms): 572 to 884 s each on 16 vCPUs (AMD EPYC, Intel Xeon).", "r²SCAN+rVV10 elastic constants in VASP, 6 runs (97 to 103 atoms): 656 to 1,588 s each on 16 vCPUs (AMD EPYC, Intel Xeon).", "HSE06 levels in VASP, 4 runs (97 to 103 atoms): 112 to 195 s each on 16 vCPUs (AMD EPYC, Intel Xeon).", "r²SCAN optical spectrum in VASP, 4 runs (97 to 103 atoms): 337 to 695 s each on 16 vCPUs (AMD EPYC, Intel Xeon).", "r²SCAN response to a field in VASP, with no result: 9,620 s on 16 vCPUs (AMD EPYC)."]}